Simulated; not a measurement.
{"formula": "CsSc(SeO3)2", "space_group": "Pnma", "property": "the gap in a hybrid whose share of exact exchange follows the crystal's screening", "method": {"name": "a dielectric-dependent hybrid, starting from the crystal as relaxed in r²SCAN", "program": "dft", "run_in": "DD-r²SCANH with spin–orbit coupling", "in_general": "DD-r²SCANH is r²SCAN with a share 1/ε∞ of exact exchange at every range. Elements beyond Ni bring spin–orbit coupling, except beside some lanthanides. Zero-point motion, narrowing wide gaps by up to 1 eV, is omitted. Allowing for both, over 39 solids (Riemelmoser et al., 2026, Nat. Commun. 17, 8323) its mean error was 0.1 eV for gaps under 4.5 eV and 0.4 above. HSE06 rivals it only below 2 eV. The DFT code gives the permittivity and the levels, and our own scripts find the band edges among them.", "caveats": ["This hybrid has no fitted number, but its authors chose r²SCAN as its base by agreement with measured band gaps, and this crystal may have been among those compared."]}, "notes": ["The DFT code calculated the crystal as relaxed in r²SCAN, with no atom moved, in the dielectric-dependent hybrid DD-r²SCANH, which here is r²SCAN with 31.5% exact exchange at every range."], "structure": {"cell": {"a": 17.629, "b": 5.629, "c": 7.015}, "sites": [["Cs", "4c", 0.1064, 0.25, 0.1299], ["Sc", "4c", 0.3705, 0.25, 0.1465], ["Se", "4c", 0.0314, 0.25, 0.6091], ["Se", "4c", 0.2505, 0.25, 0.5844], ["O", "4c", 0.315, 0.25, 0.405], ["O", "4c", 0.4348, 0.25, 0.8848], ["O", "8d", 0.0524, 0.0139, 0.7518], ["O", "8d", 0.1953, 0.0164, 0.5209]], "relaxed_in": "r²SCAN", "starting_structure": "a measured one from the Crystallography Open Database"}, "values": {"band_gap_by_DD-r²SCANH_in_eV": 7.45, "excess_of_the_least_direct_gap_over_the_band_gap_by_DD-r²SCANH_in_eV": 0.04, "electronic_permittivity_by_r²SCAN": 3.17}, "notes_on_the_results": {"notes": ["That share is the inverse of the electronic permittivity, which by perturbation theory in r²SCAN is 3.17, the mean of the principal values 2.83, 3.28 and 3.40.", "Band gap in DD-r²SCANH, with spin–orbit coupling: 7.45 eV, indirect, from a point near k = (0, 0.25, 0.27) to the zone-boundary point k = (0, 0.5, 0.5). The least direct gap is 7.49 eV, at the zone-boundary point k = (0, 0.5, 0.5). Without the coupling the band gap is the same. The change that the coupling makes was found on a coarser k-mesh. Here k is in the reciprocal axes of the conventional cell."]}, "run_times": {"this_calculation": ["r²SCAN DFPT permittivity and Born charges with their ground state (40 atoms, 16 k-points, further k-points of its own for the field's response): 42 s on 16 vCPUs (AMD EPYC).", "r²SCAN-based global hybrid single point with band energies (40 atoms, 12 k-points, bands at 9 k-points): 8.3 min on 32 vCPUs (Intel Xeon).", "r²SCAN-based global hybrid single point with band energies (40 atoms, 9 k-points, bands at 10 k-points): 18 min on 16 vCPUs (Intel Xeon).", "r²SCAN+SOC single point with band energies (40 atoms, 12 k-points, with a search for the band edges over many further k-points): 44 s on 16 vCPUs (AMD EPYC).", "r²SCAN-based global hybrid+SOC single point with band energies (40 atoms, 9 k-points, bands at 2 k-points): 20 min on 32 vCPUs (Intel Xeon).", "Together these used 20 vCPU-hours."]}}